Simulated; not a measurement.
{"formula": "Cu2Mg7O9", "space_group": "P-1", "property": "Bader charges", "method": {"name": "r²SCAN, with Bader's analysis of the density", "program": "our DFT code", "known_error": "In our tests on over 100 crystals, our DFT code's and VASP's mean charges of an element differed by 0.01 e in the median, and by about 0.3 e at most, in perchlorates, where our DFT code's match a calculation with all the electrons."}, "notes": ["Sites are numbered by element in the order of the structure's list, and are given only where an element's atoms differ by 0.05 e or more.", "A Bader charge is not an oxidation state: in a salt it's usually smaller, and in an alloy it also counts how the atoms share the space.", "Our own script averages the atoms' charges, and gives any maximum of the density on a bond between two like atoms of a non-metal or metalloid to those atoms.", "The remaining notes are on the crystal's structure and ground state.", "r²SCAN can choose the wrong magnetic order, or give one to a crystal that really has none."], "caution": "The crystal's structure or ground state is in some doubt; see the notes after the results.", "structure": {"cell": {"a": 3.015, "b": 7.309, "c": 7.769, "alpha": 90.78, "beta": 98.83, "gamma": 93.35}, "sites": [["Cu", "2i", 0.1089, 0.6661, 0.2222], ["Mg", "1a", 0, 0, 0], ["Mg", "2i", 0.2341, 0.3334, 0.4474], ["Mg", "2i", 0.337, 0.0022, 0.6701], ["Mg", "2i", 0.4321, 0.6674, 0.8875], ["O", "1c", 0, 0.5, 0], ["O", "2i", 0.122, 0.1654, 0.2243], ["O", "2i", 0.2166, 0.8338, 0.442], ["O", "2i", 0.2824, 0.5081, 0.6632], ["O", "2i", 0.4987, 0.838, 0.1052]], "relaxed_in": "r²SCAN", "starting_structure": "a calculated one from the Alexandria database"}, "values": {"mean_charges_e": {"Cu": 1.13, "Mg": 1.75, "O": -1.61}, "charges_of_unlike_sites_e": {"O1": -1.51, "O2": -1.74, "O3": -1.62, "O4": -1.56, "O5": -1.56}, "mean_basin_volumes_Å3": {"Cu": 9.0, "Mg": 4.5, "O": 13.3}}, "ground_state": {"method": "r²SCAN", "program": "our DFT code", "energy_above_hull_meV_per_atom": 47, "magnetic_order": "antiferromagnetic"}, "notes_on_the_results": {"notes": ["The remaining notes are on the crystal's structure and ground state.", "The crystal's relaxation began in space group C2/m with 18 atoms in the primitive cell, and didn't keep that symmetry.", "Against the structure on which the magnetic orders were first compared, the lowest one's relaxation strains the crystal by up to 4.7% and shifts atoms by up to 0.16 Å.", "Without a U, the gap in r²SCAN of a compound with moments on an open d shell can be several times too narrow."]}, "run_times": {"this_property": ["Our DFT code, r²SCAN single point with Bader charges (36 atoms, 120 k-points, spin-polarised): 3.1 min on 16 vCPUs (Intel Xeon)."]}}